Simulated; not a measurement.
{"series": "The ions of Rh(O2CH)ₙ, in the gas", "what_changes": "the number of O2CH ligands, n", "about": "These values are gathered from the members' own records, and the series may have further members that aren't given here. A pair of members is compared in the methods that have both. The methods disagree on it if two put it in opposite orders, each by more than any stated margin, and it's otherwise too close to tell if one is within that margin. Signs are counted likewise. A percentage is null where the mean size is within the margin. Agreement between methods doesn't show that they're right.", "quantities": [{"quantity": "the vertical ionisation energy, in eV", "methods_and_checks": ["Single points in PySCF, in a triple-zeta basis with diffuse functions (quadruple zeta for CCSD(T)), on ωB97X-D3(BJ) structures, with a shared spin–orbit shift and, unless the value is vertical, zero-point energy. A member may never have been made. The check that follows covers only the members that are marked as within it. On 24 measured vertical ionisation energies of transition metals' compounds (d⁰ and d¹⁰ halides and oxides, metallocenes and two carbonyls), ωB97M-V is off by a mean of 0.22 eV (2.3%), which passes the limit of 5% that was set beforehand, as do its trends."], "members": [{"member": "Rh(O2CH)", "ωB97M-V": 8.93, "PBE0-D3(BJ)": 8.73, "r²SCAN-D4": 8.57, "B2GP-PLYP-D3(BJ)": 8.9, "CCSD(T)": 8.85}, {"member": "Rh(O2CH)2", "ωB97M-V": 9.58, "PBE0-D3(BJ)": 9.28, "r²SCAN-D4": 8.96, "B2GP-PLYP-D3(BJ)": 9.38, "CCSD(T)": 9.41}, {"member": "Rh(O2CH)3", "note": "ωB97M-V lies 0.40 eV outside the other functionals' range for this value, so the main value is unsure. In smaller compounds of transition metals where it did so, CCSD(T) usually lay towards the others.", "ωB97M-V": 9.93, "PBE0-D3(BJ)": 9.54, "r²SCAN-D4": 9.16, "B2GP-PLYP-D3(BJ)": 9.53}], "agreement": {"margin": 0.05, "all methods": {"on_each_member's_sign": {"agree": 3, "disagree": 0}, "on_each_pair's_order": {"agree": 3, "disagree": 0}}, "PBE0-D3(BJ) against ωB97M-V": {"on_each_member's_sign": {"agree": 3, "disagree": 0}, "on_each_pair's_order": {"agree": 3, "disagree": 0}, "mean_difference": -0.297, "mean_absolute_difference_as_percent_of_the_mean_size": 3.1, "mean_absolute_difference_in_changes_between_members_as_percent_of_their_mean_size": 19.0}, "r²SCAN-D4 against ωB97M-V": {"on_each_member's_sign": {"agree": 3, "disagree": 0}, "on_each_pair's_order": {"agree": 3, "disagree": 0}, "mean_difference": -0.583, "mean_absolute_difference_as_percent_of_the_mean_size": 6.2, "mean_absolute_difference_in_changes_between_members_as_percent_of_their_mean_size": 41.0}, "B2GP-PLYP-D3(BJ) against ωB97M-V": {"on_each_member's_sign": {"agree": 3, "disagree": 0}, "on_each_pair's_order": {"agree": 3, "disagree": 0}, "mean_difference": -0.21, "mean_absolute_difference_as_percent_of_the_mean_size": 2.2, "mean_absolute_difference_in_changes_between_members_as_percent_of_their_mean_size": 37.0}, "CCSD(T) against ωB97M-V": {"on_each_member's_sign": {"agree": 2, "disagree": 0}, "on_each_pair's_order": {"agree": 1, "disagree": 0}, "mean_difference": -0.125, "mean_absolute_difference_as_percent_of_the_mean_size": 1.4, "mean_absolute_difference_in_changes_between_members_as_percent_of_their_mean_size": 13.8}}}, {"quantity": "the adiabatic ionisation energy, in eV", "methods_and_checks": ["Single points in PySCF, in a triple-zeta basis with diffuse functions (quadruple zeta for CCSD(T)), on ωB97X-D3(BJ) structures, with a shared spin–orbit shift and, unless the value is vertical, zero-point energy. A member may never have been made. Each ion has the lowest form that any start reached. Other isomers weren't searched for, and may lie lower. The check that follows covers only the members that are marked as within it. On 23 measured adiabatic ionisation energies of transition metals' compounds (small oxides, carbonyls, Cp compounds and three monofluorides), ωB97M-V is off by a mean of 0.22 eV (2.9%), which passes the limit of 5% that was set beforehand, as do its trends."], "members": [{"member": "Rh(O2CH)", "ωB97M-V": 8.37, "PBE0-D3(BJ)": 8.34, "r²SCAN-D4": 8.23, "B2GP-PLYP-D3(BJ)": 8.42, "CCSD(T)": 8.29}, {"member": "Rh(O2CH)2", "note": "The methods disagree on the spin of Rh(O2CH)2⁺: the triplet is lower in PBE0-D3(BJ) and r²SCAN-D4, by up to 0.16 eV. The relaxed Rh(O2CH)2⁺ is taken as the singlet in every method.", "ωB97M-V": 9.33, "PBE0-D3(BJ)": 9.23, "r²SCAN-D4": 9.0, "B2GP-PLYP-D3(BJ)": 9.2, "CCSD(T)": 9.21}, {"member": "Rh(O2CH)3", "note": "ωB97M-V lies 0.34 eV outside the other functionals' range for this value, so the main value is unsure. In smaller compounds of transition metals where it did so, CCSD(T) usually lay towards the others.", "ωB97M-V": 9.76, "PBE0-D3(BJ)": 9.4, "r²SCAN-D4": 9.08, "B2GP-PLYP-D3(BJ)": 9.43}], "agreement": {"margin": 0.05, "all methods": {"on_each_member's_sign": {"agree": 3, "disagree": 0}, "on_each_pair's_order": {"agree": 3, "disagree": 0}}, "PBE0-D3(BJ) against ωB97M-V": {"on_each_member's_sign": {"agree": 3, "disagree": 0}, "on_each_pair's_order": {"agree": 3, "disagree": 0}, "mean_difference": -0.163, "mean_absolute_difference_as_percent_of_the_mean_size": 1.8, "mean_absolute_difference_in_changes_between_members_as_percent_of_their_mean_size": 23.7}, "r²SCAN-D4 against ωB97M-V": {"on_each_member's_sign": {"agree": 3, "disagree": 0}, "on_each_pair's_order": {"agree": 3, "disagree": 0}, "mean_difference": -0.383, "mean_absolute_difference_as_percent_of_the_mean_size": 4.2, "mean_absolute_difference_in_changes_between_members_as_percent_of_their_mean_size": 38.8}, "B2GP-PLYP-D3(BJ) against ωB97M-V": {"on_each_member's_sign": {"agree": 3, "disagree": 0}, "on_each_pair's_order": {"agree": 3, "disagree": 0}, "mean_difference": -0.137, "mean_absolute_difference_as_percent_of_the_mean_size": 1.9, "mean_absolute_difference_in_changes_between_members_as_percent_of_their_mean_size": 27.3}, "CCSD(T) against ωB97M-V": {"on_each_member's_sign": {"agree": 2, "disagree": 0}, "on_each_pair's_order": {"agree": 1, "disagree": 0}, "mean_difference": -0.1, "mean_absolute_difference_as_percent_of_the_mean_size": 1.1, "mean_absolute_difference_in_changes_between_members_as_percent_of_their_mean_size": 4.2}}}, {"quantity": "the adiabatic electron affinity, in eV", "methods_and_checks": ["Single points in PySCF, in a triple-zeta basis with diffuse functions (quadruple zeta for CCSD(T)), on ωB97X-D3(BJ) structures, with a shared spin–orbit shift and, unless the value is vertical, zero-point energy. A member may never have been made. Each ion has the lowest form that any start reached. Other isomers weren't searched for, and may lie lower. The check that follows covers only the members that are marked as within it. On 36 measured adiabatic electron affinities of transition metals' compounds (mostly oxides and carbonyls, with only two halides), ωB97M-V is off by a mean of 0.20 eV (9.8%), which passes the limit of 12% that was set beforehand, as do its trends."], "members": [{"member": "Rh(O2CH)", "note": "The doublet of Rh(O2CH)⁻ lies too close to its quartet to be sure of its spin.", "ωB97M-V": 0.91, "PBE0-D3(BJ)": 1.09, "r²SCAN-D4": 1.17, "B2GP-PLYP-D3(BJ)": 1.08, "CCSD(T)": 1.09}, {"member": "Rh(O2CH)2", "ωB97M-V": 2.01, "PBE0-D3(BJ)": 1.84, "r²SCAN-D4": 1.81, "B2GP-PLYP-D3(BJ)": 2.04, "CCSD(T)": 2.05}, {"member": "Rh(O2CH)3", "ωB97M-V": 2.57, "PBE0-D3(BJ)": 2.44, "r²SCAN-D4": 2.2, "B2GP-PLYP-D3(BJ)": 2.48}], "agreement": {"margin": 0.05, "all methods": {"on_each_member's_sign": {"agree": 3, "disagree": 0}, "on_each_pair's_order": {"agree": 3, "disagree": 0}}, "PBE0-D3(BJ) against ωB97M-V": {"on_each_member's_sign": {"agree": 3, "disagree": 0}, "on_each_pair's_order": {"agree": 3, "disagree": 0}, "mean_difference": -0.04, "mean_absolute_difference_as_percent_of_the_mean_size": 8.7, "mean_absolute_difference_in_changes_between_members_as_percent_of_their_mean_size": 21.1}, "r²SCAN-D4 against ωB97M-V": {"on_each_member's_sign": {"agree": 3, "disagree": 0}, "on_each_pair's_order": {"agree": 3, "disagree": 0}, "mean_difference": -0.103, "mean_absolute_difference_as_percent_of_the_mean_size": 15.1, "mean_absolute_difference_in_changes_between_members_as_percent_of_their_mean_size": 38.0}, "B2GP-PLYP-D3(BJ) against ωB97M-V": {"on_each_member's_sign": {"agree": 3, "disagree": 0}, "on_each_pair's_order": {"agree": 3, "disagree": 0}, "mean_difference": 0.0367, "mean_absolute_difference_as_percent_of_the_mean_size": 5.3, "mean_absolute_difference_in_changes_between_members_as_percent_of_their_mean_size": 15.7}, "CCSD(T) against ωB97M-V": {"on_each_member's_sign": {"agree": 2, "disagree": 0}, "on_each_pair's_order": {"agree": 1, "disagree": 0}, "mean_difference": 0.11, "mean_absolute_difference_as_percent_of_the_mean_size": 7.5, "mean_absolute_difference_in_changes_between_members_as_percent_of_their_mean_size": 12.7}}}, {"quantity": "the peak of the total cross section for ionisation by electrons, in Å²", "methods_and_checks": ["The binary-encounter-Bethe (BEB) model, on PySCF's Hartree–Fock orbitals with its threshold moved to DFT's ionisation energy, or on G₀W₀'s levels from ωB97X-D3(BJ). Both have core potentials beyond Ne. On 1 measured peak cross section of a transition metal's compound, BEB on Hartree–Fock's levels is off by 0.30 Å² (2.0%), but that is too few to judge."], "members": [{"member": "Rh(O2CH)", "BEB on Hartree–Fock's levels": 10.5, "BEB on G₀W₀'s levels": 12.4}, {"member": "Rh(O2CH)2", "BEB on Hartree–Fock's levels": 13.0, "BEB on G₀W₀'s levels": 16.1}, {"member": "Rh(O2CH)3", "BEB on Hartree–Fock's levels": 16.8, "BEB on G₀W₀'s levels": 20.8}], "agreement": {"BEB on G₀W₀'s levels against BEB on Hartree–Fock's levels": {"on_each_member's_sign": {"agree": 3, "disagree": 0}, "on_each_pair's_order": {"agree": 3, "disagree": 0}, "mean_difference": 3.0, "mean_absolute_difference_as_percent_of_the_mean_size": 22.3, "mean_absolute_difference_in_changes_between_members_as_percent_of_their_mean_size": 33.3}}}, {"quantity": "the mean static electronic polarisability, in Å³", "methods_and_checks": ["ωB97M-V without its VV10 term, in PySCF, with all electrons in x2c-TZVPPall and diffuse functions. The polarisability is the electronic part alone, from the dipole in small static fields. The check that follows covers only the members that are marked as within it. On 16 measured polarisabilities (of hydrides, halides, three metallocenes and OsO4), ωB97M-V is off by a mean of 0.31 Å³ (3.6%), which passes the limit of 6% that was set beforehand, as do its trends."], "members": [{"member": "Rh(O2CH)", "ωB97M-V": 6.7}, {"member": "Rh(O2CH)2", "ωB97M-V": 9.62}, {"member": "Rh(O2CH)3", "ωB97M-V": 12.9}]}]}